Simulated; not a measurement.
{"formula": "NiI2", "space_group": "R-3m", "property": "band gap", "method": {"name": "HSE06, without phonons or spin–orbit coupling, but for the values that name the coupling", "program": "dft", "known_error": "In our tests on 44 magnetic insulators of 3d metals, HSE06 missed the measured gap, mostly an edge of absorption, by 0.7 eV on average, and was usually too wide."}, "notes": ["Whether the gap is direct is judged in the zone of the magnetic cell, which is twice as large as the crystal's primitive cell and folds its bands.", "That is with the moments along c, and is only an estimate, since a magnet's band edges may be other states in the two methods.", "The remaining notes are on the crystal's structure and ground state.", "r²SCAN+U+rVV10 can choose the wrong magnetic order, or give one to a crystal that really has none."], "values": {"band_gap_eV": 2.37, "gap_type": "indirect", "least_direct_gap_eV": 2.54, "band_gap_with_spin_orbit_eV": 2.03, "sizes_of_the_largest_moments_within_atomic_spheres_μB": {"Ni": 1.54, "I": 0.15}}, "measured": ["Measured on NiI2 (P-3m1): band gap 1.76 eV (film, 2 layers, 2 K, scanning tunnelling spectroscopy).", "Measured on NiI2 (P-3m1): band gap 1.65 eV (film, 1 layer, 5 K, scanning tunnelling spectroscopy).", "Measured on NiI2 (P-3m1): band gap 2.3 eV (film, 1 layer, scanning tunnelling spectroscopy).", "Measured: optical gap 1.25 eV (charge-transfer gap).", "Measured: optical gap 1.25 eV.", "Measured: ordered moment 1.6 μB (for Ni, at 4.2 K).", "Measured: ordered moment 1.6 μB (for Ni, 4.2 K, neutron diffraction)."], "structure": {"cell": {"a": 3.948, "c": 19.913}, "sites": [["Ni", "3a", 0, 0, 0], ["I", "6c", 0, 0, 0.2555]], "relaxed_in": "r²SCAN+U+rVV10 (U = 2.4 eV on Ni)", "starting_structure": "a calculated one from the Materials Project"}, "ground_state": {"method": "r²SCAN+U+rVV10", "program": "dft", "energy_above_hull_meV_per_atom": 0, "band_gap_eV": 1.63, "band_gap_with_spin_orbit_eV": 1.29, "magnetic_order": "antiferromagnetic"}, "notes_on_the_results": {"notes": ["The gap with spin–orbit coupling is HSE06's, less the 0.34 eV that the coupling takes from the gap in r²SCAN+U+rVV10 on this structure."]}, "run_times": {"this_property": ["HSE06 single point with band energies (6 atoms, 49 k-points, bands at 7 k-points, spin-polarised): 26 s on 16 vCPUs (AMD EPYC)."]}}